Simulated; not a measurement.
{"material": "amorphous ZnSnO₃", "defect": "Zr in place of Sn", "method": "These results are calculated by density functional theory, in the hybrid HSE06 unless a key names another functional. The film is modelled by 6 periodic cells, with no surface, which were chosen from 8 for a low energy and a wide gap. First the learned potential PET-MAD-S 1.6 quenched them from the melt at about 60 K/ps, with springs to keep hot anions from pairing. r²SCAN then aged each by keeping whichever of over 100 local disturbances lowered it, and r²SCAN+rVV10 relaxed it to zero stress. Plain r²SCAN then relaxed its atoms once more. Each site is a random Sn atom of a cell. The film only relaxes about the defect, and isn't melted or annealed with it, so an impurity that was there during growth may be bonded otherwise. Our plane-wave PAW DFT code relaxed each charge at fixed volume and spin, first in r²SCAN (500 eV) from distorted starts and from the neighbouring charges' structures, and then in HSE06 (450 eV) from the best of those, at the k-point (¼, ¼, ¼), with Γ too for the band edges. Spin–orbit coupling and zero-point motion are left out. Charged cells have Kumagai and Oba's correction, and vertical levels that of Gake et al., both in our own code, with the film's dielectric constants from perturbation theory in r²SCAN, at Γ in one to three of its cells.", "known_error": "In our tests, mostly on vacancies, H and main-group guests in oxides and nitrides, a site's thermodynamic level in HSE06 moved by 0.05 eV in VASP at the same structures (root mean square), by 0.2 in a cell four times as large, and by 0.2 with 60% more starts, which moved a mean of six sites by 0.1. Most hardly moved, and a few by 1 eV or more. Those starts moved HSE06's vertical levels by 0.4 eV, and formation energies in both HSE06 and r²SCAN by 0.2, apart from two sites in Si₃N₄. Where we compared them, HSE06's gaps of such cells lay from about 1.5 eV under measured ones (SiO₂ and AlN) to about 1 over (Nb₂O₅), so whether a level near an edge is in a real film's gap isn't settled.", "check_against_measurements": "In HSE06, eleven vertical levels in amorphous oxides were 0.9 eV from measured absorption, photoemission and detrapping energies (root mean square), which misses our bar of 0.6, though an absorption also has the attraction that these leave out. The error in a change was 1.2 eV, against 2.1 for predicting none. HSE06's thermodynamic levels in two silicate glasses failed against redox potentials in melts: under 80% of pairs were in order, and changes were worse than predicting none. A melt compensates each charge and these cells don't, and the errors follow the defect's charge, by about 1 eV for each unit.", "definitions": "A level is the Fermi level at which two relaxed charges are equal in energy, whatever barrier lies between them. A vertical level keeps the atoms of its first charge, and has no attraction between electron and hole. Each method's edges are its own highest filled and lowest empty levels of the same cell with nothing added. They can be tail states, and they and the film's own traps can lie on the miscoordinated atoms that a fast quench leaves. U is the level at which a charge gains an electron less that at which it loses one. It is given only at sites where every carrier is on or beside the defect, and the spin on the Zr changes in both steps with no bond between anions made or broken, so its mean needn't be the difference of the mean levels. A carrier counts as spread if under about half of it lies in a sphere of 15 atoms' volume. So small a cell can't hold a shallow, hydrogen-like state. A state with no unpaired electron is spin-restricted. Each method has its own state of each charge, which is the lowest that it found, except that one with a spread carrier has to be 0.7 eV lower to count, and one with a carrier trapped elsewhere 0.5 eV. Charges that weren't tried can be lower, as the film itself can trap further carriers. A bond is any contact within 0.45 Å of the covalent radii's sum that no third atom bridges at over 80°. Formation energies have the Fermi level at the method's own valence edge, and exchange atoms with ω-Zr and grey Sn. They leave out what the glass itself gained, where undoing the defect shows a gain. If the Zr held all the change, its formal valence would be the charge plus 4. An atom's spin or share is that in its Voronoi cell.", "charges_tried": ["+1", "0", "−1"], "site": "5 of 6", "place_angstrom": [6.05, 5.35, 2.4], "bonds_of_the_Sn_that_was_there_in_r2scan": "O at 2.02, O at 2.02, O at 2.04, O at 2.09, O at 2.15, O at 2.16 Å", "the_host_cells_atoms_by_number_of_bonds_in_r2scan": {"O": {"3": 44, "4": 19}, "Sn": {"5": 6, "6": 15}, "Zn": {"3": 1, "4": 15, "5": 5}}, "structure_before_relaxing_made_from_the_r2scan_host": {"lattice_angstrom": [[10.829, -0.054, -0.116], [-0.051, 10.991, 0.168], [-0.115, 0.17, 10.831]], "positions_angstrom": {"O1": [5.59, 1.34, 6.99], "O2": [10.02, 7.13, 3.83], "O3": [5.53, 1.42, 10.45], "O4": [0.97, 8.15, 5.74], "O5": [3.1, 6.61, 8.19], "O6": [7.96, 2.64, 5.92], "O7": [8.58, 5.85, 9.74], "O8": [3.0, 1.12, 8.79], "O9": [9.78, 3.94, 2.46], "O10": [4.75, 8.95, 3.37], "O11": [2.29, 5.01, 5.63], "O12": [2.45, 0.02, 1.31], "O13": [3.14, 5.42, 10.56], "O14": [0.18, 4.65, 10.52], "O15": [4.3, 9.68, 7.27], "O16": [6.32, 9.38, 0.71], "O17": [3.99, 10.98, 5.03], "O18": [1.65, 11.0, 6.86], "O19": [8.86, 8.48, 10.56], "O20": [10.04, 9.82, 4.89], "O21": [0.06, 1.63, 1.02], "O22": [8.53, 11.06, 10.57], "O23": [6.7, 10.26, 5.08], "O24": [7.37, 0.75, 2.51], "O25": [5.36, 3.75, 1.13], "O26": [0.18, 2.15, 6.53], "O27": [10.34, 6.23, 1.42], "O28": [4.1, 4.98, 3.24], "O29": [10.47, 1.85, 9.08], "O30": [9.43, 8.11, 7.89], "O31": [7.02, 9.9, 8.58], "O32": [8.67, 6.55, 5.96], "O33": [-0.08, 9.27, 1.86], "O34": [9.08, 0.14, 7.23], "O35": [9.76, 4.13, 7.56], "O36": [1.73, 3.93, 8.41], "O37": [1.72, 7.09, 3.13], "O38": [7.68, 6.02, 1.39], "O39": [1.74, 1.89, 4.02], "O40": [0.34, 10.25, 9.75], "O41": [8.08, 3.14, 0.38], "O42": [8.03, 9.15, 2.89], "O43": [6.97, 3.7, 3.3], "O44": [9.81, 1.39, 3.95], "O45": [5.64, 7.29, 9.68], "O46": [4.26, 2.4, 3.42], "O47": [1.15, 7.55, 10.08], "O48": [1.65, 4.16, 2.46], "O49": [5.39, 4.43, 5.74], "O50": [2.81, 2.67, 11.07], "O51": [6.69, 6.54, 3.9], "O52": [7.55, 2.42, 8.59], "O53": [7.12, 5.17, 7.52], "O54": [5.1, 3.88, 8.73], "O55": [4.78, 6.73, 1.62], "O56": [3.26, 2.58, 6.41], "O57": [4.83, 0.5, 1.97], "O58": [1.57, 10.34, 3.98], "O59": [0.53, 6.11, 7.54], "O60": [10.59, 4.4, 4.78], "O61": [3.67, 9.74, 10.33], "O62": [3.77, 7.46, 5.21], "O63": [6.07, 7.85, 6.53], "Sn64": [9.12, 9.78, 8.98], "Sn65": [6.37, 3.23, 7.13], "Sn66": [3.69, 0.75, 10.75], "Sn67": [3.3, 4.15, 1.37], "Sn68": [0.3, 5.53, 3.24], "Sn69": [3.69, 3.75, 4.83], "Sn70": [9.11, 6.01, 7.84], "Sn71": [0.68, 4.13, 6.64], "Sn72": [3.1, 0.59, 3.19], "Sn73": [9.31, 4.73, 0.6], "Sn74": [2.3, 6.93, 6.41], "Sn75": [0.51, 0.6, 5.14], "Sn76": [6.04, 2.21, 2.37], "Sn77": [6.69, 6.14, 5.83], "Sn78": [0.55, 8.67, 3.74], "Sn79": [3.68, 0.59, 6.79], "Sn80": [4.95, 9.14, 5.39], "Sn81": [1.51, 5.75, 9.39], "Sn82": [6.21, 10.0, 2.59], "Sn83": [9.23, 2.17, 7.5], "Zn84": [6.58, 10.94, 10.15], "Zn85": [8.8, 9.61, 1.2], "Zn86": [7.02, 11.01, 6.89], "Zn87": [3.4, 3.05, 8.45], "Zn88": [4.63, 5.74, 9.18], "Zn89": [8.48, 10.83, 4.2], "Zn90": [3.67, 7.14, 3.21], "Zn91": [6.38, 3.17, 10.1], "Zn92": [0.3, 2.49, 2.72], "Zn93": [9.81, 8.19, 5.99], "Zn94": [5.59, 8.6, 8.3], "Zn95": [10.76, 7.73, 0.39], "Zn96": [8.34, 7.21, 2.96], "Zn97": [9.13, 1.87, 10.69], "Zn98": [0.98, 0.76, 8.34], "Zn99": [8.88, 3.23, 4.21], "Zn100": [0.57, 10.82, 0.89], "Zn101": [7.39, 7.23, 10.49], "Zn102": [1.99, 9.17, 9.72], "Zn103": [4.83, 8.13, 0.33], "Zn104": [0.9, 2.86, 10.41], "Zr105": [6.05, 5.35, 2.4]}}, "gap_in_hse06_ev": 2.44, "gap_in_r2scan_ev": 1.25, "levels": [{"charges": "+1/0", "above_valence_edge_in_hse06_ev": 0.3, "below_conduction_edge_in_hse06_ev": 2.14, "above_valence_edge_in_r2scan_ev": -0.31, "notes_on_hse06": ["Here the spin changes on the atoms beside the Zr, and hardly on the Zr itself."]}, {"charges": "0/−1", "above_valence_edge_in_hse06_ev": null, "below_conduction_edge_in_hse06_ev": null, "notes_on_hse06": ["Here there is no value, as a carrier is spread over the cell at charge −1."]}], "vertical_levels": [{"from_charge": "+1", "to_charge": "0", "above_valence_edge_in_hse06_ev": 1.88, "below_conduction_edge_in_hse06_ev": 0.56}], "states_in_hse06": [{"charge": "+1", "unpaired_electrons": 1, "carriers": "on or beside the defect", "lowest_of_the_charges_tried_at_fermi_levels": "below 0.30 eV", "formation_energy_in_r2scan_ev": -4.91, "correction_included_in_hse06_ev": 0.13, "bonds_of_the_added_Zr": "O at 1.99, O at 1.99, O at 2.01, O at 2.17, O at 2.18, O at 2.38 Å", "atoms_with_most_spin": [{"atom": "O55", "spin": 0.88, "from_the_added_atom_angstrom": 2.4, "bonds": "Zn at 1.94, Zn at 2.10, Zr at 2.38 Å"}], "other_minima": [{"uncorrected_energy_over_this_in_hse06_ev": -0.41, "unpaired_electrons": 1, "carriers": "some trapped elsewhere in the film"}], "unpaired_electrons_tried_in_either_method": [1], "starts": {"HSE06": 3, "r²SCAN": 14}, "largest_force_ev_per_angstrom": 0.023, "relaxed_positions_of_atoms_that_moved_over_0.15_angstrom": {"O3": [5.55, 1.47, 10.72], "O10": [4.86, 8.75, 3.41], "O13": [3.17, 5.44, 10.71], "O24": [7.4, 0.66, 2.39], "O43": [6.94, 3.47, 3.2], "O46": [4.07, 2.53, 3.14], "O51": [6.78, 6.38, 3.93], "O55": [4.77, 6.88, 1.59], "O57": [4.82, 0.38, 2.13], "Sn67": [3.3, 4.01, 1.44], "Sn76": [6.03, 2.06, 2.09], "Zn103": [4.82, 8.26, 0.21], "Zr105": [6.19, 5.18, 2.47]}}, {"charge": "0", "unpaired_electrons": 0, "lowest_of_the_charges_tried_at_fermi_levels": "above 0.30 eV", "formation_energy_in_r2scan_ev": -5.23, "bonds_of_the_added_Zr": "O at 2.00, O at 2.01, O at 2.01, O at 2.15, O at 2.22, O at 2.25 Å", "unpaired_electrons_tried_in_either_method": [0], "starts": {"HSE06": 2, "r²SCAN": 9}, "largest_force_ev_per_angstrom": 0.021}, {"charge": "−1", "unpaired_electrons": 1, "carriers": "some spread over the cell", "bonds_of_the_added_Zr": "O at 2.01, O at 2.01, O at 2.01, O at 2.15, O at 2.21, O at 2.23 Å", "atoms_with_most_spin": [{"atom": "Sn69", "spin": 0.04, "from_the_added_atom_angstrom": 3.8, "bonds": "O at 2.01, O at 2.03, O at 2.03, O at 2.04, O at 2.05 Å"}], "unpaired_electrons_tried_in_either_method": [1], "starts": {"HSE06": 4, "r²SCAN": 8}, "largest_force_ev_per_angstrom": 0.024}]}